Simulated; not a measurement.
{"formula": "AuGa", "space_group": "Pnma", "property": "Seebeck coefficient against doping and temperature", "of": {"carriers": "holes"}, "method": {"name": "Boltzmann equation at a constant relaxation time, on HSE06's bands with spin–orbit coupling, as our own script fitted them to its levels and r²SCAN's", "program": "The DFT code and BoltzTraP2 26.3.1", "known_error": "In our tests on five undoped semimetals at 300 K, it had the wrong sign in two, and missed the measured coefficients by 8 to 79 μV/K, while it gave another, Fe₂VAl, a false gap of about 1 eV. In later tests with the DFT code on ScAs and WSi₂, whose bands overlap by over 1 eV, it had the right signs, and missed their small coefficients by up to 7 μV/K. Our only test on a doped crystal whose bands overlap by over 0.1 eV in r²SCAN was Cu₃SbSe₄, which is really a semiconductor, and there it missed measured coefficients by up to 370 μV/K."}, "notes": ["Each mass is that of one parabolic band with as many holes and the same conductivity or Seebeck coefficient. Those are of the holes alone, and count the undoped crystal's own among them. The Seebeck mass is null where no such band was found.", "The values without an axis are for grains of all orientations side by side.", "While one sign of carrier conducts, the coefficient depends on how the relaxation time changes with energy, and not on its length. The second set of values has scattering in proportion to the density of states, which in doped crystals missed measurements by more, nearly always falling short, and sometimes had the wrong sign. Among undoped semimetals it had the measured sign in CoSi, NbP, NbAs, TaAs and ScAs, but on r²SCAN's bands not in Fe₂VAl.", "Doping only moves the Fermi level in the static crystal's bands, which is crude at 10²¹ per cm³. Phonon drag and polarons are left out, and whether the crystal can be so doped or so heated isn't calculated."], "caution": "Some of these results are doubtful; see the notes after them.", "structure": {"cell": {"a": 6.117, "b": 3.659, "c": 6.343}, "sites": [["Au", "4c", 0.0047, 0.25, 0.1883], ["Ga", "4c", 0.1788, 0.25, 0.5761]], "relaxed_in": "r²SCAN", "starting_structure": "a measured one from the Crystallography Open Database"}, "values": {"seebeck_coefficient_microvolt_per_K": null}, "ground_state": {"method": "r²SCAN", "program": "dft", "energy_above_hull_meV_per_atom": 0, "magnetic_order": "none"}, "notes_on_the_results": {"notes": ["The interpolation misses further points by about 25 meV and puts a band edge 47 meV beyond every calculated level, which is more than our check allows. So the figures are only a guide, and aren't counted as this crystal's values.", "The bands are r²SCAN's, corrected by a fit to HSE06's own levels at 54 k-points. Near the edges the fit misses a point that is left out of it by about 12 meV, on average.", "The bands have an overlap of 2.95 eV, against an overlap of 2.52 eV in r²SCAN with spin–orbit coupling. A narrow gap or an overlap can change much with the method, and these results with it.", "Within 0.3 eV of their top, the valence bands have maxima at a point near k = (0.35, 0, 0.08) (4 valleys). Here k is in the reciprocal axes of the conventional cell. Valleys with a barrier of under 15 meV between them count as one.", "BoltzTraP2 interpolated the bands from 816 k-points that symmetry leaves distinct, and misses further points in and around the overlap by about 25 meV.", "If the real crystal has a gap, even HSE06 may leave it too narrow or closed, since the structure was relaxed without one, which can move the bonds that set it.", "The undoped crystal's own electrons and holes change the coefficient by 10 μV/K or more up to 10²¹ per cm³ at 300 K, up to 10²¹ at 600 K and up to 10²¹ at 900 K, and the second set's often at heavier doping and lower temperature too. Those values, of which some even have their sign reversed, hang on the overlap, and on giving electrons and holes the same relaxation time.", "The undoped values hang on the overlap, and the coefficient above all on the assumption that electrons and holes have the same relaxation time. At 300, 600 and 900 K the two sets disagree even in its sign, so the bands alone don't settle it.", "No doping that was calculated gives the coefficient the carriers' own sign, so they have no power factor.", "The remaining notes are on the crystal's structure and ground state.", "Its cell's b ends 7% longer than in the measured structure from which it began, which is beyond the usual error."]}, "run_times": {"this_property": ["r²SCAN+SOC single point with band energies, 14 runs (8 atoms, 360 k-points): from 14 s (bands at 3 k-points) to 28 s (bands at 85 k-points) on 16 vCPUs (AMD EPYC), summing to 5.3 min.", "Gaussian-process model of a hybrid's correction to the bands, 4 runs: 1 s each on 4 vCPUs (Intel Xeon), summing to 4 s.", "HSE06+SOC single point with band energies, 4 runs (8 atoms, 45 k-points, light settings): from 61 s (bands at 9 k-points) to 75 s (bands at 12 k-points) on 16 vCPUs (AMD EPYC), summing to 4.5 min.", "BoltzTraP2, band interpolation and Boltzmann transport (8 atoms, 10 bands, 816 irreducible k-points): 26 s on 4 vCPUs (Intel Xeon).", "BoltzTraP2, band interpolation and search for valleys (8 atoms, 10 bands, 816 irreducible k-points): 21 s on 4 vCPUs (Intel Xeon).", "Together these used 2.7 vCPU-hours."]}}